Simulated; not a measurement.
{"material": "amorphous Ti₀.₈Hf₀.₂O₂ on 4H-SiC", "family": "amorphous insulators on GaN and silicon carbide", "design": {"channel": "4H-SiC", "host": "Ti", "guest": "Hf", "share": 0.2, "nitrogen": 0}, "what": "one cell of amorphous Ti₀.₈Hf₀.₂O₂", "formula": "Hf7Ti28O70", "method": "Quenched from the melt with the learned potential PET-MAD, which also gave the vibrations, and relaxed with its cell in r²SCAN (our DFT code). The gap with vibrations is from one snapshot, so its difference from the gap at rest is noisy. A gap is at Γ. It passes over one filled level for every 20 anions, and up to as many empty ones that are spread over fewer than ten atoms. Our DFT code is version 0.2.0, and VASP is version 6.6.1, in our patched build r10. PET-MAD gives forces in two ways, as the gradient of its energy and by a quicker direct prediction, which needn't agree with it. This cell was quenched with the gradient, and the glasses in the method's own check against measurements with the direct forces. The optical permittivity is from r²SCAN in VASP.", "check_against_measurements": {"summary": "Barriers for holes were compared with 18 photoemission values from three groups, mostly of simple oxides on GaN. A change of insulator within one group's values was 0.63 eV off, against 1.03 eV for predicting no change, but among the metal oxides alone it was hardly better than predicting no change. Barriers for electrons failed the same check (1.6 eV off, no better than no change), and oxynitrides, the interface's own dipole and the other properties are unchecked.", "properties": {"barrier for holes": {"bar": "missed, with an error in a change of 0.63 eV, where 0.5 was allowed and predicting no change gives 1.03", "least_change_taken_as_resolved": "0.65 eV"}}, "failed": {"barrier for electrons": "an error in a change of 1.63 eV, against a bar of 0.50 and 1.60 for predicting no change"}}, "known_limit": "Against 12 measured cases on GaN and SiC, ten of this method's conduction edges were within about 0.8 eV, as often high as low. MgO's was about 3 eV too low, and that of an oxide of Al and Ti 1.5 eV too high. So a change in the barrier for electrons between insulators was no better than predicting none.", "caveats": ["By our own rule, a cell is partly crystallised if its cations' strongest Bragg peak is over half a perfect crystal's. Glassy ones have 0.15 to 0.4 of it, and some lie between.", "The hybrid's gaps of these glasses can miss those of real films by about 2 eV either way. Silica's is 9.9 eV against a measured 8.9 (Afanas'ev and Stesmans, 2000), and MgO's barriers on GaN are 2.3 eV for holes and 0.1 for electrons, against a measured 1.2 and 2.8 (Supardan and colleagues, 2019)."], "quench_ps": 13.8, "partly_crystallised": false, "density_g_cm3": 4.189, "optical_permittivity_zz": 4.34, "gap_ev": {"r2scan": 3.364, "hse06": 4.579, "dielectric_dependent_pbe0": 5.157, "dielectric_dependent_pbe0_with_vibrations": 4.671}, "cations": {"Hf": {"anions_around": 6.286, "median_bond_angstrom": 2.105}, "Ti": {"anions_around": 5.0, "median_bond_angstrom": 1.904}}, "largest_force_left_ev_angstrom": 0.025, "structure_from_learned_potential": {"lattice_angstrom": [[11.439, 0.0, 0.0], [0.0, 11.439, 0.0], [0.0, 0.0, 11.439]], "sites_fractional": [["O", 0.2692, 0.8593, 0.1967], ["O", 0.2926, 0.4438, 0.561], ["O", 0.3419, 0.5489, 0.8753], ["O", 0.5169, 0.9608, 0.9923], ["O", 0.9896, 0.244, 0.2403], ["O", 0.4713, 0.0432, 0.7945], ["Ti", 0.1763, 0.9971, 0.8003], ["Ti", 0.129, 0.5636, 0.2294], ["Ti", 0.6256, 0.0809, 0.7574], ["Ti", 0.3433, 0.1281, 0.3423], ["Ti", 0.7884, 0.3192, 0.5233], ["Hf", 0.1703, 0.5413, 0.9289], ["Ti", 0.6668, 0.8588, 0.2743], ["O", 0.2201, 0.6114, 0.0897], ["O", 0.999, 0.65, 0.2376], ["O", 0.2286, 0.6738, 0.3065], ["Ti", 0.2142, 0.0032, 0.1082], ["O", 0.4973, 0.8559, 0.5639], ["O", 0.7255, 0.3644, 0.9629], ["Ti", 0.9125, 0.845, 0.5046], ["O", 0.6095, 0.4853, 0.2361], ["O", 0.7405, 0.129, 0.8556], ["Ti", 0.6723, 0.4699, 0.0885], ["Hf", 0.1052, 0.3223, 0.3612], ["O", 0.338, 0.6441, 0.6495], ["O", 0.8702, 0.0636, 0.0436], ["O", 0.5013, 0.1754, 0.2798], ["O", 0.5104, 0.5011, 0.7282], ["O", 0.074, 0.2066, 0.4908], ["O", 0.9354, 0.2855, 0.9872], ["Ti", 0.6397, 0.9154, 0.5573], ["Ti", 0.7805, 0.7993, 0.7543], ["O", 0.6771, 0.7834, 0.1185], ["Ti", 0.028, 0.6371, 0.714], ["O", 0.7571, 0.8042, 0.562], ["O", 0.84, 0.8424, 0.3275], ["O", 0.6117, 0.7385, 0.3558], ["O", 0.5612, 0.2437, 0.7619], ["Ti", 0.329, 0.7253, 0.1293], ["O", 0.4236, 0.1164, 0.4768], ["O", 0.4767, 0.784, 0.7829], ["O", 0.0535, 0.9681, 0.8966], ["O", 0.9194, 0.9867, 0.5392], ["Ti", 0.7653, 0.7383, 0.0046], ["O", 0.2891, 0.8907, 0.7506], ["O", 0.1052, 0.0198, 0.6657], ["O", 0.1344, 0.3972, 0.189], ["Hf", 0.4962, 0.626, 0.8675], ["O", 0.853, 0.2042, 0.5958], ["O", 0.7477, 0.4093, 0.6593], ["Hf", 0.5881, 0.1495, 0.431], ["O", 0.0475, 0.238, 0.7319], ["O", 0.9013, 0.3802, 0.4155], ["Ti", 0.8478, 0.3063, 0.2805], ["O", 0.5641, 0.5468, 0.0029], ["O", 0.2607, 0.2583, 0.3443], ["O", 0.342, 0.3237, 0.7606], ["O", 0.274, 0.956, 0.9693], ["O", 0.2485, 0.1426, 0.8252], ["O", 0.1349, 0.145, 0.0815], ["Ti", 0.1752, 0.2974, 0.7982], ["O", 0.3401, 0.076, 0.172], ["O", 0.0564, 0.9246, 0.1483], ["O", 0.1051, 0.6243, 0.5811], ["O", 0.1154, 0.6788, 0.8396], ["O", 0.6069, 0.3093, 0.527], ["Ti", 0.7822, 0.1976, 0.9906], ["Ti", 0.9681, 0.8066, 0.238], ["Ti", 0.5982, 0.3747, 0.6745], ["Ti", 0.2122, 0.8515, 0.3639], ["O", 0.6738, 0.1758, 0.1008], ["O", 0.8412, 0.8531, 0.8924], ["Hf", 0.5172, 0.094, 0.117], ["Ti", 0.9497, 0.9387, 0.0094], ["O", 0.2345, 0.0042, 0.3682], ["Ti", 0.5315, 0.6031, 0.316], ["O", 0.7426, 0.2298, 0.3752], ["Ti", 0.0061, 0.1373, 0.6071], ["O", 0.1676, 0.4616, 0.7591], ["O", 0.6934, 0.6977, 0.843], ["O", 0.0232, 0.508, 0.0224], ["Hf", 0.2548, 0.6, 0.4794], ["O", 0.0514, 0.8317, 0.3913], ["O", 0.4253, 0.5715, 0.4208], ["Ti", 0.4126, 0.1929, 0.8374], ["O", 0.1668, 0.3454, 0.9509], ["O", 0.7892, 0.5791, 0.0302], ["O", 0.1371, 0.4934, 0.383], ["O", 0.2797, 0.7923, 0.4961], ["O", 0.9288, 0.5291, 0.7885], ["O", 0.4472, 0.2018, 0.9837], ["Ti", 0.3291, 0.4808, 0.7043], ["O", 0.5622, 0.953, 0.2143], ["O", 0.4476, 0.661, 0.1976], ["O", 0.8975, 0.7945, 0.088], ["Ti", 0.3721, 0.7998, 0.6455], ["Ti", 0.0729, 0.2867, 0.0803], ["Hf", 0.8848, 0.4565, 0.9382], ["O", 0.4014, 0.75, 0.9854], ["O", 0.9319, 0.7669, 0.6712], ["O", 0.6324, 0.082, 0.5982], ["O", 0.812, 0.4005, 0.1674], ["O", 0.6592, 0.9794, 0.4095], ["O", 0.6793, 0.9222, 0.7319], ["Ti", 0.4169, 0.8954, 0.8986]]}, "structure_after_r2scan": {"lattice_angstrom": [[11.756, -0.313, 0.144], [-0.313, 11.364, -0.173], [0.144, -0.173, 11.02]], "sites_fractional": [["O", 0.2592, 0.8657, 0.1968], ["O", 0.2552, 0.4301, 0.5324], ["O", 0.3248, 0.5436, 0.862], ["O", 0.5274, 0.9603, 0.9714], ["O", 0.0042, 0.2904, 0.2682], ["O", 0.4654, 0.0429, 0.7793], ["Ti", 0.177, 0.9885, 0.7799], ["Ti", 0.1262, 0.5568, 0.2141], ["Ti", 0.6255, 0.0804, 0.7588], ["Ti", 0.3627, 0.1283, 0.355], ["Ti", 0.7926, 0.3358, 0.5474], ["Hf", 0.1526, 0.537, 0.9152], ["Ti", 0.6329, 0.8652, 0.2613], ["O", 0.2165, 0.6199, 0.0725], ["O", 0.0052, 0.6527, 0.236], ["O", 0.231, 0.6749, 0.2951], ["Ti", 0.2135, 0.006, 0.1066], ["O", 0.5007, 0.8603, 0.5525], ["O", 0.7311, 0.3506, 0.9815], ["Ti", 0.9097, 0.8446, 0.4993], ["O", 0.5952, 0.4789, 0.2308], ["O", 0.7446, 0.1293, 0.8507], ["Ti", 0.6605, 0.4669, 0.0801], ["Hf", 0.1541, 0.3356, 0.3843], ["O", 0.3319, 0.632, 0.6369], ["O", 0.8738, 0.0545, 0.0435], ["O", 0.5157, 0.1682, 0.2776], ["O", 0.4985, 0.5031, 0.7165], ["O", 0.0821, 0.2124, 0.4923], ["O", 0.935, 0.2801, 0.0188], ["Ti", 0.6437, 0.9169, 0.5481], ["Ti", 0.7699, 0.8012, 0.7435], ["O", 0.6745, 0.8027, 0.105], ["Ti", 0.0194, 0.6423, 0.7206], ["O", 0.7504, 0.8036, 0.5598], ["O", 0.8485, 0.8305, 0.3387], ["O", 0.5998, 0.7381, 0.349], ["O", 0.5626, 0.2448, 0.7688], ["Ti", 0.3231, 0.7278, 0.1335], ["O", 0.4471, 0.1281, 0.4894], ["O", 0.4724, 0.7754, 0.7723], ["O", 0.0636, 0.9596, 0.8921], ["O", 0.9091, 0.9906, 0.542], ["Ti", 0.7637, 0.7406, 0.9957], ["O", 0.294, 0.8856, 0.7393], ["O", 0.1057, 0.0102, 0.6469], ["O", 0.1819, 0.393, 0.1962], ["Hf", 0.479, 0.6203, 0.866], ["O", 0.8693, 0.2219, 0.6028], ["O", 0.7439, 0.4214, 0.6909], ["Hf", 0.6067, 0.1586, 0.4267], ["O", 0.0467, 0.2125, 0.7478], ["O", 0.8782, 0.4331, 0.4498], ["Ti", 0.8653, 0.3522, 0.3033], ["O", 0.5578, 0.5273, 0.9841], ["O", 0.2969, 0.2624, 0.3538], ["O", 0.3421, 0.3173, 0.7433], ["O", 0.2828, 0.9569, 0.9674], ["O", 0.2505, 0.1349, 0.8176], ["O", 0.1354, 0.1477, 0.0962], ["Ti", 0.1756, 0.283, 0.7979], ["O", 0.3369, 0.0808, 0.1769], ["O", 0.0565, 0.9247, 0.1456], ["O", 0.0996, 0.6235, 0.5884], ["O", 0.1224, 0.6877, 0.8315], ["O", 0.6192, 0.3185, 0.5349], ["Ti", 0.7866, 0.1822, 0.0002], ["Ti", 0.9691, 0.8023, 0.2366], ["Ti", 0.5965, 0.3819, 0.6878], ["Ti", 0.2102, 0.8583, 0.3668], ["O", 0.6701, 0.1455, 0.0992], ["O", 0.8412, 0.8541, 0.8845], ["Hf", 0.5058, 0.0843, 0.1079], ["Ti", 0.9541, 0.9337, 0.0058], ["O", 0.248, 0.0081, 0.3901], ["Ti", 0.5168, 0.599, 0.3077], ["O", 0.7625, 0.2485, 0.3792], ["Ti", 0.0026, 0.1341, 0.6026], ["O", 0.1675, 0.4421, 0.7462], ["O", 0.6866, 0.6984, 0.8359], ["O", 0.0392, 0.493, 0.0676], ["Hf", 0.2415, 0.6038, 0.4704], ["O", 0.0538, 0.8371, 0.3967], ["O", 0.407, 0.568, 0.4124], ["Ti", 0.4115, 0.1887, 0.8279], ["O", 0.1604, 0.3444, 0.9504], ["O", 0.7776, 0.581, 0.0256], ["O", 0.115, 0.506, 0.3774], ["O", 0.2787, 0.7902, 0.4945], ["O", 0.9708, 0.5174, 0.8389], ["O", 0.4427, 0.1949, 0.9817], ["Ti", 0.3179, 0.4682, 0.6847], ["O", 0.5125, 0.9303, 0.2128], ["O", 0.4402, 0.6536, 0.1852], ["O", 0.8972, 0.7885, 0.0821], ["Ti", 0.3762, 0.7924, 0.6345], ["Ti", 0.0835, 0.2907, 0.1013], ["Hf", 0.8912, 0.4481, 0.9883], ["O", 0.3982, 0.7513, 0.9824], ["O", 0.9197, 0.7571, 0.667], ["O", 0.65, 0.0856, 0.5942], ["O", 0.8189, 0.43, 0.1785], ["O", 0.6616, 0.985, 0.3902], ["O", 0.6687, 0.9218, 0.7299], ["Ti", 0.4148, 0.8924, 0.8884]]}, "run_times": ["r²SCAN and HSE06 on the channel's crystal in our DFT code (8 atoms): 8 s on 16 vCPUs (Intel Xeon).", "melt and quench of the insulator on the channel with PET-MAD, 10 runs (270 atoms): 1,122 to 3,413 s each on 16 vCPUs (AMD EPYC, Intel Xeon).", "r²SCAN relaxation of the stack in our DFT code, 10 runs (366 atoms): 233 to 692 s each on 16 vCPUs (AMD EPYC, Intel Xeon).", "melt, quench and vibrations of the glass with PET-MAD, on its energy's gradient, 6 runs (105 atoms): 3,963 to 4,126 s each on 4 vCPUs (AMD EPYC).", "r²SCAN relaxation of the glass in our DFT code, 6 runs (105 atoms): 159 to 551 s each on 16 vCPUs (AMD EPYC, Intel Xeon).", "levels of the glass in our DFT code, once with HSE06 and twice with dielectric-dependent PBE0, 6 runs (105 atoms): 315 to 553 s each on 16 vCPUs (AMD EPYC, Intel Xeon)."]}